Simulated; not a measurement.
{"formula": "PbS", "space_group": "Pnma", "property": "band gap", "method": {"name": "HSE06, without phonons or spin–orbit coupling, but for the values that name the coupling", "program": "dft", "known_error": "In our tests on 56 compounds of Tl, Pb or Bi, HSE06 without spin–orbit coupling missed the measured gap by 0.5 eV on average, and was usually too wide."}, "notes": ["HSE06's band edges were sought on its k-mesh, at points where the ground state's bands lie at or near their edges, and where its own levels pointed to a narrower gap. So a place that symmetry doesn't fix is usually taken from those bands, and is only rough.", "The change that spin–orbit coupling makes to the gap is from HSE06 made self-consistent with it.", "In our tests on 16 gaps under 4 eV, HSE06 with the coupling was 0.2 eV narrower than measured on average, and it can be 1 eV narrower in an ionic crystal.", "Coordinates of k are in the reciprocal axes of the conventional cell."], "caution": "The crystal's structure or ground state is in some doubt; see the notes after the results.", "values": {"band_gap_eV": 1.69, "gap_type": "indirect", "valence_top_at": "near k = (0, 0, 0.4)", "conduction_bottom_at": "near k = (0, 0.39, 0)", "least_direct_gap_eV": 1.75, "least_direct_gap_at": "near k = (0, 0, 0.4)", "band_gap_with_spin_orbit_eV": 1.32, "gap_type_with_spin_orbit": "direct, or nearly so", "least_direct_gap_with_spin_orbit_eV": 1.32}, "measured": ["Measured on PbS (NaCl type, Fm-3m): band gap 0.42 eV.", "Measured on PbS (rock salt): band gap 0.4 eV (end member of PbS-SrS alloy series).", "Measured on PbS (Fm-3m): band gap 0.41 eV (direct).", "Measured on PbS (rocksalt, Fm-3m): smallest direct gap 0.41 eV (300 K).", "Measured on PbS (rocksalt, Fm-3m): smallest direct gap 0.41 eV (300 K, direct)."], "structure": {"cell": {"a": 11.773, "b": 4.202, "c": 4.236}, "sites": [["Pb", "4c", 0.1253, 0.25, 0.1369], ["S", "4c", 0.3566, 0.25, 0.0792]], "relaxed_in": "r²SCAN+rVV10", "starting_structure": "a calculated one from the Materials Project"}, "ground_state": {"method": "r²SCAN+rVV10", "program": "dft", "energy_above_hull_meV_per_atom": 14, "band_gap_eV": 1.43, "band_gap_with_spin_orbit_eV": 1.04, "magnetic_order": "none"}, "notes_on_the_results": {"notes": ["The remaining notes are on the crystal's structure and ground state.", "Started from a learned potential's guess instead, DFT relaxes the crystal into another form, with space group Fm-3m and 26.22 Å³ per atom, which is 14 meV per atom lower.", "The crystal lies 14 meV per atom above another structure of this formula, a measured one (COD 9013402) in space group Fm-3m."]}, "run_times": {"this_property": ["HSE06 single point with band energies, 2 runs (8 atoms): 13 s (18 k-points, bands at 2 k-points) and 2.1 min (96 k-points, bands at 9 k-points) on 16 vCPUs (AMD EPYC).", "HSE06+SOC single point with band energies (8 atoms, 18 k-points, bands at 2 k-points): 86 s on 16 vCPUs (AMD EPYC).", "Together these used 60 vCPU-minutes."]}}